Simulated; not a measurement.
{"formula": "TaNb5Sb2", "space_group": "P-4m2", "property": "optical response and colour of a metal", "method": {"name": "r²SCAN", "program": "dft", "known_error": "In our tests on 21 metals, its reflectance near 633 nm missed the measured one by 4 percentage points in the median, but by 19 to 28 in copper, TiN and AuAl₂, and in an earlier test by 38 in VN."}, "notes": ["The spectrum is that of independent particles, without local fields or spin–orbit coupling. The free electrons' damping isn't calculated, but taken as 0.1 eV. The transitions between bands are smeared by 0.1 eV, and their lifetimes, which would smooth peaks and dips, are left out.", "A reflectance is a flat surface's at normal incidence, and the colour is that of its mirror reflection in daylight. They and ε are means over polarisations. The film is free-standing and has that mean ε, and the sunlight is AM1.5G. The sphere is far smaller than the wavelength, and a value for a range is a mean over photon energy. The dip is the lowest clear local minimum from 390 to 750 nm, and its place is only rough.", "The lowest plasmon is taken as the first energy at which ε₁ rises through zero with an ε₂ under 2, or under 5 if that zero is sharp. The strongest peak of energy loss can lie far higher. Over 8 eV ε₁ often grazes zero, so the plasmon can be many eV wide, and another zero could have counted. Its energy hasn't been tested against measurement."], "values": {"unscreened_plasma_energy_of_free_electrons_eV": 2.42, "least_unscreened_plasma_energy_over_polarisations_eV": 2.36, "polarisation_of_plasmon_and_onset": "none, as they are those of the mean ε", "lowest_plasmon_eV": 20.62, "interband_onset_eV": null, "reflectance_percent": {"450 nm": 56, "550 nm": 57, "633 nm": 55, "650 nm": 55}, "permittivity_at_633_nm": {"ε1": 6.4, "ε2": 27}, "dip_in_reflectance": {"wavelength_nm": 620, "reflectance_percent": 55}, "interband_ε2": {"0.5 eV": 89, "0.75 eV": 56, "1 eV": 41, "1.25 eV": 36, "1.5 eV": 39, "2 eV": 27, "3 eV": 22, "5 eV": 9.7}, "colour_CIELAB": {"L*": 80, "a*": -3, "b*": 0, "C*": 3}, "sunlight_absorbed_by_an_opaque_piece_percent": 40, "daylight_through_a_10_nm_film_percent": 15, "width_of_hyperbolic_range_eV": 0.0, "absorption_of_a_small_sphere_in_water_um2_per_um3": {"400 to 700 nm": 9.9, "700 to 1350 nm": 3.7}, "mean_interband_ε2_from_800_to_2500_nm": 48}, "structure": {"cell": {"a": 5.274, "c": 5.288}, "sites": [["Ta", "1a", 0, 0, 0], ["Nb", "1d", 0, 0, 0.5], ["Nb", "4k", 0.2496, 0.5, 0.2487], ["Sb", "2g", 0, 0.5, 0.7493]], "relaxed_in": "r²SCAN", "starting_structure": "a calculated one from the Open Quantum Materials Database"}, "ground_state": {"method": "r²SCAN", "program": "dft", "energy_above_hull_meV_per_atom": 1, "magnetic_order": "none"}, "notes_on_the_results": {"notes": ["The mean ε₁ first rises through zero at 0.20 eV, but with an ε₂ of 219 that is too damped to count as a plasmon. The lowest zero that is sharp, or has little loss, is the plasmon at 20.62 eV.", "The mean ε₂ of the transitions between bands is already over 1 at 0.3 eV, the lowest energy that is looked at, so no onset is given. A clear window, in which it stays under 1 just above the plasmon, is looked for only where the plasmon lies under 5 eV.", "The absorption of a small sphere of it in water has no strong, clear peak between 0.5 and 5 eV, but rises to 55 μm² per μm³ by 5 eV. The sphere's plasmon needs ε₁ near −3.5 and a small ε₂.", "From 0.36 eV to 0.76 eV, ε₁ is negative for one polarisation and positive for another, and that is the widest of several such stretches. But to count as hyperbolic it has to be larger in size than ε₂ in both, and no such range is 0.05 eV wide. Within that stretch it comes nearest at 0.54 eV, where ε is −5.3 + 86i across c and 4.6 + 85i along c."]}, "run_times": {"this_property": ["r²SCAN single point with independent-particle optics (8 atoms, 392 k-points, 74 empty bands, k·p interpolation between the k-points): 25 min on 4 vCPUs (AMD EPYC)."]}}